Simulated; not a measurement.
{"material": "amorphous SiO₂/largely crystalline HfO₂ with an oxide layer of 75% Sm and 25% Ta", "family": "dipole layers between amorphous silica and largely crystalline hafnia", "design": {"dopant": "Sm", "codopant": "Ta", "share": 25}, "added_cations_1e14_per_cm2": {"Sm": 5.44, "Ta": 1.81}, "method": "Learned potentials made this structure. NEP89 quenched the two films, and PET-MAD relaxed them, and then, with every mass set to 25 u, melted the middle of the stack at 5000 K, held it at 3200 K for 4.5 ps, cooled it to 1400 K in 9 ps and then to 100 K, and relaxed it. r²SCAN in our DFT code at 500 eV (PAW, Γ point, dipole correction) then relaxed it for up to 12 steps, towards 0.12 eV/Å. Atoms tagged 0 stayed where the potentials put them, and those tagged 2 moved as one body. The undoped stacks' and crystalline oxides' values were calculated beforehand in our DFT code, with the same PAW files. A threshold shift is the vacuum step of a blank, which is the same stack with a layer of HfO₂, less this stack's. The learned potential is poor for open 4f shells, so it melted Y in place of Sm, and only the DFT relaxation tells the two apart. There Sm is trivalent, with its 4f electrons held in the core, so their levels are left out of the gap.", "check_against_measurements": "This method missed its check: for six elements, differences between mean shifts were 0.32 V off, where 0.25 was allowed and predicting no change gives 0.44. That supports a large change's direction, and not its size. The other quantities are unchecked. No measured shift was compared for Sm.", "limits": "There is no silicon channel, gate metal or fixed charge, and the layer was put at the interface by hand. The potentials have no explicit long-range electrostatics. PET-MAD's energies favour large dipoles more than r²SCAN's do, so it probably exaggerates differences between layers. The slab's free faces can set its gap. The melt's height is fixed by an assumed volume for each oxide, which the added thickness mostly repeats.", "note": "This is one small glass. Its step scatters from glass to glass by 0.6 to 1.2 V, depending on the layer, so only the mean of many is a prediction. A state's shares are as our DFT code divides it among the atoms, and another division would give other shares.", "caution": "Some of these results are doubtful; see the notes after them.", "zero_of_the_shifts": "The blank only adds HfO₂ to HfO₂, which should shift nothing, yet its vacuum step lies 0.26 ± 0.05 V from that of the stack with no layer, for an unknown cause. So the zero of these shifts is unsure by about that much, and those from the blank were mostly more negative than the measured ones.", "threshold_shift_of_all_cells_V": {"mean": -0.351, "standard_error": 0.07, "cells": 128, "mean_from_the_stack_with_no_layer": -0.087}, "r2SCAN": {"vacuum_step_hafnia_less_silica_eV": -1.504, "slab_gap_eV": 4.072, "highest_filled_state_shares": {"O": 0.96, "Si": 0.02, "Hf": 0.01, "Sm": 0.01, "Ta": 0.01}, "lowest_empty_state_shares": {"O": 0.38, "Si": 0.0, "Hf": 0.6, "Sm": 0.0, "Ta": 0.02}, "threshold_shift_V": 0.121, "largest_force_left_eV_per_angstrom": 0.094, "dopants": {"Sm": {"effective_coordination_number": 5.44, "oxygen_bond_angstrom": 2.343, "share_of_its_oxygens_on_Si": 0.5, "share_of_its_oxygens_on_Hf": 0.47}, "Ta": {"effective_coordination_number": 4.62, "oxygen_bond_angstrom": 1.925, "share_of_its_oxygens_on_Si": 0.2, "share_of_its_oxygens_on_Hf": 0.6}}, "Si_O_Si_bridges": 43, "oxygens_on_one_Si": 10, "O_O_bonds": 0}, "structure_from_the_learned_potentials": {"cell_angstrom": [10.5, 10.5, 30.0], "elements": "O O O O O O O O Si O Si O O O Si O Si O O Si O Si O O Si Si Si O O O Si O O O Si O Si O O O Si O O O O O O O O Si Si Si Si O Si O O O O Si O O Si O Si O Si O O O Si Si Hf O O Hf Hf O O O O Hf O O O O O Hf O Hf O O O O Hf O O Hf O Hf O Hf O O O O O O Hf O O O O Hf Hf Hf O Hf O O Hf O O O Hf O Hf O O O Hf Hf O O Hf O Hf O O O Hf O Hf O O O Sm O Sm O Sm Sm O Ta O O Sm O O Ta O O O O Sm O", "tags": "0010101011011011001010000001111001010101011010001010001011110011101010112121222212122121111211212112121222112222121121221121221221221121111212111111111111111111111111", "positions_angstrom": [[5.346, 7.885, 5.751], [6.791, 5.822, 6.152], [5.134, 1.378, 12.464], [0.037, 2.566, 6.967], [6.695, 7.048, 11.722], [3.437, 4.273, 8.386], [8.613, 5.324, 12.303], [1.665, 0.792, 5.999], [5.267, 7.792, 11.943], [5.886, 0.537, 10.129], [1.586, 2.216, 6.761], [7.234, 4.971, 10.117], [9.027, 9.093, 12.793], [2.336, 8.826, 7.497], [7.155, 10.244, 9.571], [1.776, 3.2, 10.318], [7.77, 0.373, 6.6], [4.191, 5.452, 6.127], [10.376, 3.055, 14.363], [1.474, 7.513, 7.974], [3.364, 0.175, 10.952], [8.383, 5.905, 6.421], [7.542, 0.557, 8.195], [5.347, 9.317, 7.947], [9.937, 8.491, 6.211], [5.214, 8.133, 9.062], [2.143, 9.734, 6.136], [0.72, 4.575, 12.251], [3.282, 4.708, 11.802], [4.451, 6.754, 12.904], [9.463, 10.134, 11.686], [5.153, 6.782, 8.147], [8.458, 3.424, 8.286], [2.238, 2.488, 12.928], [2.932, 2.97, 9.201], [4.479, 7.921, 10.485], [5.375, 6.476, 6.55], [5.973, 4.663, 12.399], [8.534, 5.994, 8.046], [1.876, 8.337, 12.327], [9.028, 3.075, 6.788], [4.882, 0.524, 17.149], [9.867, 4.882, 10.033], [8.937, 9.77, 6.3], [10.412, 6.989, 11.544], [9.098, 7.178, 5.674], [3.725, 9.862, 5.695], [1.899, 6.135, 7.194], [8.379, 0.025, 10.586], [8.52, 4.809, 9.156], [4.41, 5.125, 12.872], [2.922, 4.879, 6.955], [5.168, 9.394, 6.319], [10.449, 7.977, 7.665], [5.313, 0.074, 13.485], [0.84, 8.941, 5.432], [6.774, 8.639, 9.59], [0.294, 9.565, 10.824], [10.156, 0.991, 12.432], [2.017, 3.676, 11.856], [6.382, 10.398, 5.886], [2.355, 1.893, 8.147], [1.03, 8.076, 10.996], [4.234, 2.491, 10.054], [9.438, 1.846, 13.727], [8.192, 1.866, 6.092], [4.618, 1.135, 10.865], [2.261, 3.598, 6.163], [1.622, 7.466, 9.602], [8.988, 4.465, 5.936], [10.054, 5.405, 11.549], [7.148, 5.518, 11.634], [3.862, 2.41, 24.143], [9.6, 0.689, 17.555], [2.573, 4.163, 24.513], [5.2, 7.96, 18.326], [1.196, 4.162, 23.043], [0.074, 9.412, 22.746], [7.854, 5.905, 22.552], [7.848, 9.407, 22.552], [6.891, 1.868, 18.646], [3.858, 9.41, 24.144], [3.976, 4.517, 20.588], [5.327, 5.911, 22.745], [5.012, 7.66, 24.564], [9.5, 2.96, 19.474], [2.6, 9.41, 22.56], [5.672, 5.701, 20.395], [1.61, 7.749, 20.919], [0.393, 4.166, 18.529], [4.45, 2.53, 19.065], [7.818, 7.659, 24.504], [6.506, 0.624, 20.891], [4.076, 6.943, 19.749], [1.195, 7.663, 23.045], [9.121, 8.143, 19.502], [2.567, 0.66, 24.515], [2.426, 9.591, 20.399], [1.018, 9.698, 18.942], [3.864, 5.91, 24.141], [9.998, 8.613, 16.145], [6.447, 4.162, 23.038], [3.708, 3.962, 16.807], [10.259, 7.663, 24.568], [5.014, 4.161, 24.566], [2.57, 7.663, 24.516], [1.3, 0.742, 20.968], [8.965, 0.502, 20.396], [9.107, 9.41, 24.136], [2.604, 5.914, 22.56], [0.076, 2.413, 22.747], [5.323, 9.413, 22.748], [1.399, 4.184, 20.828], [9.109, 2.412, 24.136], [5.198, 0.627, 19.237], [0.061, 0.991, 19.281], [5.01, 0.662, 24.568], [2.906, 2.631, 20.438], [7.817, 0.663, 24.501], [10.257, 0.661, 24.565], [0.385, 10.42, 16.08], [6.602, 9.417, 18.678], [7.82, 4.164, 24.514], [8.088, 2.374, 13.093], [6.44, 0.662, 23.036], [7.85, 2.419, 22.553], [7.836, 9.221, 20.368], [0.079, 5.913, 22.752], [10.261, 4.16, 24.567], [3.744, 0.746, 20.649], [1.193, 0.662, 23.043], [9.108, 5.909, 24.139], [6.391, 2.797, 16.278], [2.072, 9.094, 16.647], [6.443, 7.662, 23.035], [1.355, 5.935, 18.759], [2.451, 5.954, 20.444], [0.937, 9.953, 14.262], [1.564, 2.416, 18.917], [2.602, 2.408, 22.561], [5.333, 3.708, 17.673], [5.324, 2.413, 22.747], [7.816, 2.292, 20.37], [6.719, 4.033, 20.828], [0.746, 3.652, 16.645], [2.266, 1.072, 16.063], [1.94, 0.201, 12.516], [9.596, 5.36, 17.424], [2.406, 3.129, 15.279], [5.562, 9.216, 12.634], [7.395, 0.87, 16.589], [0.072, 7.685, 18.036], [6.326, 0.573, 14.611], [9.738, 4.602, 15.567], [5.886, 5.675, 18.398], [0.058, 5.983, 14.721], [6.428, 3.106, 14.114], [3.965, 9.378, 19.043], [9.212, 0.883, 15.048], [3.58, 10.041, 16.144], [3.835, 10.293, 14.213], [4.678, 8.398, 16.526], [8.0, 4.488, 15.048], [6.486, 7.588, 20.817], [0.005, 8.041, 13.923], [4.264, 4.23, 14.187]]}, "structure_after_r2SCAN": {"cell_angstrom": [10.5, 10.5, 30.0], "elements": "O O O O O O O O Si O Si O O O Si O Si O O Si O Si O O Si Si Si O O O Si O O O Si O Si O O O Si O O O O O O O O Si Si Si Si O Si O O O O Si O O Si O Si O Si O O O Si Si Hf O O Hf Hf O O O O Hf O O O O O Hf O Hf O O O O Hf O O Hf O Hf O Hf O O O O O O Hf O O O O Hf Hf Hf O Hf O O Hf O O O Hf O Hf O O O Hf Hf O O Hf O Hf O O O Hf O Hf O O O Sm O Sm O Sm Sm O Ta O O Sm O O Ta O O O O Sm O", "tags": "0010101011011011001010000001111001010101011010001010001011110011101010112121222212122121111211212112121222112222121121221121221221221121111212111111111111111111111111", "positions_angstrom": [[5.346, 7.885, 5.751], [6.791, 5.822, 6.152], [4.901, 1.25, 12.479], [0.037, 2.566, 6.967], [6.645, 6.99, 11.7], [3.437, 4.273, 8.386], [8.57, 5.292, 12.312], [1.665, 0.792, 5.999], [5.223, 7.738, 11.922], [5.891, 0.53, 10.179], [1.586, 2.216, 6.761], [7.229, 4.929, 10.118], [8.89, 8.997, 12.748], [2.336, 8.826, 7.497], [7.14, 10.242, 9.566], [1.747, 3.21, 10.293], [7.77, 0.373, 6.6], [4.191, 5.452, 6.127], [10.212, 2.972, 14.365], [1.474, 7.513, 7.974], [3.291, 0.085, 10.793], [8.383, 5.905, 6.421], [7.542, 0.557, 8.195], [5.347, 9.317, 7.947], [9.937, 8.491, 6.211], [5.214, 8.133, 9.062], [2.143, 9.734, 6.136], [0.663, 4.546, 12.281], [3.224, 4.702, 11.778], [4.397, 6.736, 12.904], [9.39, 10.056, 11.691], [5.153, 6.782, 8.147], [8.458, 3.424, 8.286], [2.162, 2.476, 12.899], [2.932, 2.97, 9.201], [4.455, 7.898, 10.466], [5.375, 6.476, 6.55], [5.889, 4.627, 12.382], [8.534, 5.994, 8.046], [1.878, 8.214, 12.318], [9.028, 3.075, 6.788], [4.564, 0.311, 17.199], [9.864, 4.842, 10.028], [8.937, 9.77, 6.3], [10.366, 6.93, 11.514], [9.098, 7.178, 5.674], [3.725, 9.862, 5.695], [1.899, 6.135, 7.194], [8.394, 0.006, 10.539], [8.52, 4.809, 9.156], [4.338, 5.112, 12.867], [2.922, 4.879, 6.955], [5.168, 9.394, 6.319], [10.449, 7.977, 7.665], [5.152, -0.044, 13.487], [0.84, 8.941, 5.432], [6.762, 8.634, 9.594], [0.258, 9.488, 10.879], [10.047, 0.905, 12.468], [1.966, 3.668, 11.835], [6.382, 10.398, 5.886], [2.355, 1.893, 8.147], [1.014, 8.004, 11.001], [4.207, 2.456, 10.066], [9.282, 1.762, 13.719], [8.192, 1.866, 6.092], [4.539, 1.055, 10.824], [2.261, 3.598, 6.163], [1.603, 7.436, 9.596], [8.988, 4.465, 5.936], [10.004, 5.353, 11.541], [7.093, 5.456, 11.637], [3.445, 2.134, 24.218], [9.357, 0.495, 17.587], [2.156, 3.888, 24.588], [4.847, 7.706, 18.399], [0.779, 3.886, 23.119], [-0.343, 9.137, 22.822], [7.437, 5.63, 22.628], [7.431, 9.131, 22.627], [6.489, 1.652, 18.747], [3.441, 9.134, 24.219], [3.586, 4.252, 20.693], [4.91, 5.635, 22.821], [4.596, 7.384, 24.64], [9.112, 2.69, 19.589], [2.183, 9.135, 22.636], [5.288, 5.446, 20.486], [1.203, 7.476, 20.981], [0.018, 3.887, 18.656], [4.061, 2.274, 19.131], [7.401, 7.383, 24.58], [6.099, 0.358, 20.968], [3.697, 6.668, 19.824], [0.778, 7.387, 23.12], [8.73, 7.934, 19.522], [2.15, 0.385, 24.59], [2.052, 9.318, 20.474], [0.684, 9.451, 19.016], [3.447, 5.634, 24.216], [9.71, 8.535, 16.12], [6.03, 3.886, 23.114], [3.576, 3.754, 16.847], [9.842, 7.387, 24.644], [4.597, 3.885, 24.641], [2.153, 7.388, 24.592], [0.895, 0.445, 21.06], [8.56, 0.232, 20.443], [8.69, 9.134, 24.211], [2.187, 5.638, 22.635], [-0.341, 2.137, 22.822], [4.906, 9.137, 22.824], [0.994, 3.924, 20.893], [8.692, 2.136, 24.212], [4.808, 0.377, 19.314], [-0.307, 0.72, 19.38], [4.593, 0.386, 24.643], [2.539, 2.379, 20.514], [7.4, 0.387, 24.576], [9.84, 0.386, 24.64], [0.158, 10.307, 16.064], [6.237, 9.183, 18.743], [7.403, 3.888, 24.589], [7.945, 2.279, 13.057], [6.023, 0.386, 23.111], [7.434, 2.144, 22.628], [7.439, 8.957, 20.436], [-0.338, 5.638, 22.827], [9.844, 3.884, 24.642], [3.34, 0.489, 20.713], [0.776, 0.386, 23.118], [8.691, 5.634, 24.214], [6.284, 2.654, 16.399], [1.796, 8.954, 16.688], [6.026, 7.386, 23.11], [1.051, 5.625, 18.793], [2.067, 5.695, 20.51], [0.781, 9.8, 14.272], [1.191, 2.138, 19.012], [2.185, 2.132, 22.636], [5.135, 3.431, 17.808], [4.907, 2.137, 22.823], [7.428, 2.026, 20.469], [6.312, 3.758, 20.9], [0.404, 3.357, 16.773], [2.069, 0.919, 16.003], [1.883, 0.138, 12.502], [9.241, 5.081, 17.537], [2.17, 3.086, 15.277], [5.533, 9.151, 12.62], [7.17, 0.604, 16.68], [-0.246, 7.452, 18.017], [6.126, 0.485, 14.626], [9.538, 4.429, 15.674], [5.562, 5.424, 18.505], [0.03, 5.819, 15.032], [6.228, 2.983, 14.173], [3.621, 9.105, 19.138], [9.052, 0.804, 15.043], [3.318, 9.853, 16.135], [3.696, 10.075, 14.204], [4.373, 8.186, 16.601], [7.838, 4.417, 15.025], [6.099, 7.336, 20.898], [-0.136, 7.846, 13.928], [4.129, 4.259, 14.195]]}, "notes_on_the_results": {"known_limit": "Where our DFT code holds a lanthanide's 4f shell in the core, it uses pslibrary's PAW files with an added f projector. That projector was set by agreement with VASP, so a repeat in VASP isn't wholly independent. "}, "run_times": ["melt and quench of 2 cells with the learned potential PET-MAD, 64 runs (166 atoms): 3,091 to 5,809 s each on 4 vCPUs (AMD EPYC, Intel Xeon).", "r²SCAN relaxation in our DFT code, 128 runs (166 atoms): 147 to 1,119 s each on 16 vCPUs (AMD EPYC, Intel Xeon).", "HSE06 single point in our DFT code, 4 runs (166 atoms): 480 to 665 s each on 16 vCPUs (AMD EPYC)."]}